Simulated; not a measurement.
{"formula": "LaCeO2I2", "space_group": "P4mm", "property": "Bader charges", "method": {"name": "r²SCAN+rVV10, with Bader's analysis of the density", "program": "our DFT code", "known_error": "In our tests on over 100 crystals, our DFT code's and VASP's mean charges of an element differed by 0.01 e in the median, and by about 0.3 e at most, in perchlorates, where our DFT code's match a calculation with all the electrons."}, "notes": ["A Bader charge is not an oxidation state: in a salt it's usually smaller, and in an alloy it also counts how the atoms share the space.", "Our own script averages the atoms' charges, and gives any maximum of the density on a bond between two like atoms of a non-metal or metalloid to those atoms.", "The values leave out spin–orbit coupling.", "The remaining notes are on the crystal's structure and ground state.", "r²SCAN leaves the 4f electron of trivalent Ce at the Fermi level, which can make an insulator a metal. A partly filled 4f shell has several states in r²SCAN, and a calculation can end in one that is up to 0.1 eV per atom above the lowest.", "Beside the open 4f shell of trivalent Ce, Eu or Yb, the gap in r²SCAN+rVV10 usually opens at the 4f levels, and was 4 to 8 times too narrow in our tests on five oxides.", "r²SCAN+rVV10 can choose the wrong magnetic order, or give one to a crystal that really has none."], "caution": "The crystal's structure or ground state is in some doubt; see the notes after the results.", "structure": {"cell": {"a": 4.131, "c": 9.124}, "sites": [["La", "1a", 0, 0, 0], ["Ce", "1b", 0.5, 0.5, 0.2581], ["O", "2c", 0.5, 0, 0.131], ["I", "1a", 0, 0, 0.461], ["I", "1b", 0.5, 0.5, 0.7951]], "relaxed_in": "r²SCAN+rVV10", "starting_structure": "a calculated one from the Open Quantum Materials Database"}, "values": {"mean_charges_e": {"La": 2.05, "Ce": 2.03, "O": -1.34, "I": -0.7}, "mean_basin_volumes_Å3": {"La": 19.9, "Ce": 19.4, "O": 13.2, "I": 44.9}}, "ground_state": {"method": "r²SCAN+rVV10", "program": "our DFT code", "energy_above_hull_meV_per_atom": 1, "magnetic_order": "ferromagnetic", "kind_of_order_is_decided_in_this_method": false}, "notes_on_the_results": {"notes": ["The remaining notes are on the crystal's structure and ground state.", "The magnetic order is undecided, since the lowest states are too close to rank with confidence."]}, "run_times": {"this_property": ["Our DFT code, r²SCAN+rVV10 single point with Bader charges (6 atoms, 252 k-points, spin-polarised): 2.0 min on 4 vCPUs (Intel Xeon)."]}}